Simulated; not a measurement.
{"formula": "C30H22N2S6", "space_group": "P-1", "property": "electric field gradients and quadrupole couplings", "method": {"name": "r²SCAN+rVV10", "program": "dft", "known_error": "In our tests on 74 crystals, 83 quadrupole couplings of various elements lay typically 10% from the measured ones, and within 25% four times in five, though small ones can be far off."}, "notes": ["The gradients are for atoms at rest. Vzz is the tensor's principal value of largest size. A coupling is the size of eQVzz/h, for the isotope's tabulated quadrupole moment Q (Stone, IAEA, INDC(NDS)-0833, 2021). A site's number counts its element's sites in the structure's order.", "Our tests had no ²H, and no ¹⁴N in a molecule. Where water or a CH₃, NH₃ or NH₄ group turns, a measured coupling is an average, and can be far smaller."], "caution": "Some of these results are doubtful; see the notes after them.", "structure": {"cell": {"a": 7.263, "b": 8.115, "c": 11.628, "alpha": 69.03, "beta": 77.05, "gamma": 92.85}, "sites": [["C", "2i", 0.0132, 0.4451, 0.2154], ["C", "2i", 0.0912, 0.3154, 0.2949], ["C", "2i", 0.1205, 0.5514, 0.0918], ["C", "2i", 0.1516, 0.852, 0.2478], ["C", "2i", 0.281, 0.2888, 0.2533], ["C", "2i", 0.2925, 0.614, 0.3882], ["C", "2i", 0.3072, 0.5286, 0.0452], ["C", "2i", 0.3457, 0.7684, 0.8311], ["C", "2i", 0.3693, 0.6735, 0.4802], ["C", "2i", 0.3636, 0.1583, 0.3355], ["C", "2i", 0.3907, 0.3948, 0.1267], ["C", "2i", 0.419, 0.6361, 0.9154], ["C", "2i", 0.4328, 0.9591, 0.0575], ["C", "2i", 0.4524, 0.869, 0.7065], ["C", "2i", 0.4633, 0.817, 0.1666], ["H", "2i", 0.0106, 0.2333, 0.3913], ["H", "2i", 0.0533, 0.6522, 0.0322], ["H", "2i", 0.1324, 0.5343, 0.7525], ["H", "2i", 0.1432, 0.5553, 0.4286], ["H", "2i", 0.2024, 0.7968, 0.8603], ["H", "2i", 0.2934, 0.7765, 0.5006], ["H", "2i", 0.278, 0.0805, 0.4316], ["H", "2i", 0.3496, 0.5591, 0.5696], ["H", "2i", 0.3737, 0.5164, 0.3639], ["H", "2i", 0.3876, 0.9695, 0.6446], ["H", "2i", 0.5213, 0.7248, 0.4422], ["N", "2i", 0.3018, 0.7608, 0.2674], ["S", "2i", 0.055, 0.1761, 0.6488], ["S", "2i", 0.2024, 0.0116, 0.0919], ["S", "2i", 0.3346, 0.2657, 0.8269]], "relaxed_in": "r²SCAN+rVV10", "starting_structure": "a measured one from the Crystallography Open Database"}, "values": {"sites": {"C1": {"Vzz_1e21_V_per_m2": 3.13, "asymmetry": 0.14}, "C2": {"Vzz_1e21_V_per_m2": 2.89, "asymmetry": 0.29}, "C3": {"Vzz_1e21_V_per_m2": 2.82, "asymmetry": 0.07}, "C4": {"Vzz_1e21_V_per_m2": 2.05, "asymmetry": 0.93}, "C5": {"Vzz_1e21_V_per_m2": 2.87, "asymmetry": 0.16}, "C6": {"Vzz_1e21_V_per_m2": 4.04, "asymmetry": 0.27}, "C7": {"Vzz_1e21_V_per_m2": 2.55, "asymmetry": 0.32}, "C8": {"Vzz_1e21_V_per_m2": 2.88, "asymmetry": 0.05}, "C9": {"Vzz_1e21_V_per_m2": 0.88, "asymmetry": 0.17}, "C10": {"Vzz_1e21_V_per_m2": 2.74, "asymmetry": 0.35}, "C11": {"Vzz_1e21_V_per_m2": 2.52, "asymmetry": 0.02}, "C12": {"Vzz_1e21_V_per_m2": 2.65, "asymmetry": 0.3}, "C13": {"Vzz_1e21_V_per_m2": -1.69, "asymmetry": 0.02}, "C14": {"Vzz_1e21_V_per_m2": 3.06, "asymmetry": 0.15}, "C15": {"Vzz_1e21_V_per_m2": -2.15, "asymmetry": 0.81}, "H1": {"Vzz_1e21_V_per_m2": 2.87, "asymmetry": 0.08, "isotope": "2H", "quadrupole_coupling_size_MHz": 0.198, "highest_NQR_line_MHz": 0.153}, "H2": {"Vzz_1e21_V_per_m2": 2.9, "asymmetry": 0.08, "isotope": "2H", "quadrupole_coupling_size_MHz": 0.2, "highest_NQR_line_MHz": 0.154}, "H3": {"Vzz_1e21_V_per_m2": 2.88, "asymmetry": 0.07, "isotope": "2H", "quadrupole_coupling_size_MHz": 0.199, "highest_NQR_line_MHz": 0.153}, "H4": {"Vzz_1e21_V_per_m2": 2.72, "asymmetry": 0.08, "isotope": "2H", "quadrupole_coupling_size_MHz": 0.188, "highest_NQR_line_MHz": 0.145}, "H5": {"Vzz_1e21_V_per_m2": 2.9, "asymmetry": 0.07, "isotope": "2H", "quadrupole_coupling_size_MHz": 0.2, "highest_NQR_line_MHz": 0.154}, "H6": {"Vzz_1e21_V_per_m2": 2.85, "asymmetry": 0.02, "isotope": "2H", "quadrupole_coupling_size_MHz": 0.197, "highest_NQR_line_MHz": 0.149}, "H7": {"Vzz_1e21_V_per_m2": 2.87, "asymmetry": 0.07, "isotope": "2H", "quadrupole_coupling_size_MHz": 0.199, "highest_NQR_line_MHz": 0.152}, "H8": {"Vzz_1e21_V_per_m2": 2.75, "asymmetry": 0.02, "isotope": "2H", "quadrupole_coupling_size_MHz": 0.19, "highest_NQR_line_MHz": 0.144}, "H9": {"Vzz_1e21_V_per_m2": 2.69, "asymmetry": 0.08, "isotope": "2H", "quadrupole_coupling_size_MHz": 0.186, "highest_NQR_line_MHz": 0.143}, "H10": {"Vzz_1e21_V_per_m2": 2.89, "asymmetry": 0.05, "isotope": "2H", "quadrupole_coupling_size_MHz": 0.2, "highest_NQR_line_MHz": 0.152}, "H11": {"Vzz_1e21_V_per_m2": 2.8, "asymmetry": 0.02, "isotope": "2H", "quadrupole_coupling_size_MHz": 0.193, "highest_NQR_line_MHz": 0.146}, "N": {"Vzz_1e21_V_per_m2": -5.68, "asymmetry": 0.17, "Vzz_axis": "at 89° to its shortest bond (to C)", "isotope": "14N", "quadrupole_coupling_size_MHz": 2.81, "highest_NQR_line_MHz": 2.22}, "S1": {"Vzz_1e21_V_per_m2": -20.4, "asymmetry": 0.62, "isotope": "33S", "quadrupole_coupling_size_MHz": 34.3, "highest_NQR_line_MHz": 18.2}, "S2": {"Vzz_1e21_V_per_m2": 17.9, "asymmetry": 0.84, "isotope": "33S", "quadrupole_coupling_size_MHz": 30.0, "highest_NQR_line_MHz": 16.7}, "S3": {"Vzz_1e21_V_per_m2": -20.3, "asymmetry": 0.46, "isotope": "33S", "quadrupole_coupling_size_MHz": 34.1, "highest_NQR_line_MHz": 17.6}}}, "ground_state": {"method": "r²SCAN+rVV10", "program": "dft", "energy_above_hull_meV_per_atom": 162, "magnetic_order": "none"}, "notes_on_the_results": {"notes": ["By Löwdin's projections, N's p orbital along the axis of Vzz holds 1.46 electrons, and the two across it 1.19 each on average. These counts move charge from anions to cations, so they compare only between sites with like neighbours, and to about 0.03 electron. In our tests such counts followed large changes of a gradient, but not always those of about 10%.", "Where the asymmetry is near 1, Vzz's sign and axis say little.", "The remaining notes are on the crystal's structure and ground state.", "Its volume ends 6% smaller than in the measured structure from which it began. The calculation leaves out thermal and zero-point expansion.", "In r²SCAN+rVV10, a gap as narrow as this crystal's is often half the real one, or less."]}, "run_times": {"this_property": ["r²SCAN+rVV10 single point with electric field gradients (60 atoms, 72 k-points): 19 s on 16 vCPUs (AMD EPYC).", "r²SCAN+rVV10 single point (60 atoms, 72 k-points): 32 s on 16 vCPUs (AMD EPYC).", "Together these used 14 vCPU-minutes."]}}